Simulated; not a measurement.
{"formula": "HfTaN3", "space_group": "Pnma", "property": "Bader charges", "method": {"name": "r²SCAN, with Bader's analysis of the density", "program": "our DFT code", "known_error": "In our tests on over 100 crystals, our DFT code's and VASP's mean charges of an element differed by 0.01 e in the median, and by about 0.3 e at most, in perchlorates, where our DFT code's match a calculation with all the electrons."}, "notes": ["Sites are numbered by element in the order of the structure's list, and are given only where an element's atoms differ by 0.05 e or more.", "A Bader charge is not an oxidation state: in a salt it's usually smaller, and in an alloy it also counts how the atoms share the space.", "Our own script averages the atoms' charges, and gives any maximum of the density on a bond between two like atoms of a non-metal or metalloid to those atoms.", "The values leave out spin–orbit coupling."], "caution": "The crystal's structure or ground state is in some doubt; see the notes after the results.", "structure": {"cell": {"a": 5.712, "b": 3.074, "c": 12.029}, "sites": [["Hf", "4c", 0.1575, 0.25, 0.2033], ["Ta", "4c", 0.2548, 0.25, 0.9507], ["N", "4c", 0.0304, 0.25, 0.3986], ["N", "4c", 0.1432, 0.25, 0.7844], ["N", "4c", 0.3713, 0.25, 0.5629]], "relaxed_in": "r²SCAN", "starting_structure": "a calculated one from the Alexandria database"}, "values": {"mean_charges_e": {"Hf": 2.4, "Ta": 2.6, "N": -1.67}, "charges_of_unlike_sites_e": {"N1": -1.63, "N2": -1.7, "N3": -1.67}, "mean_basin_volumes_Å3": {"Hf": 9.9, "Ta": 9.5, "N": 11.1}}, "ground_state": {"method": "r²SCAN", "program": "our DFT code", "energy_above_hull_meV_per_atom": 68, "magnetic_order": "none"}, "notes_on_the_results": {"notes": ["The remaining notes are on the crystal's structure and ground state.", "In r²SCAN, a gap as narrow as this crystal's is often half the real one, or less."]}, "run_times": {"this_property": ["Our DFT code, r²SCAN single point with Bader charges (20 atoms, 180 k-points): 37 s on 4 vCPUs (AMD EPYC)."]}}